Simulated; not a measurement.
{"formula": "Rb3Cd2Cl4F3", "space_group": "Imm2", "property": "refractive index and optical absorption", "method": {"name": "r²SCAN+rVV10 by independent particles, moved to HSE06's gap, without excitons, local fields, phonons or spin–orbit coupling", "program": "dft", "known_error": "In our tests on 54 crystals with direct gaps over 1.2 eV, it missed the refractive index measured below the gap by 3% on average, while Abbe numbers were about a quarter too high, and absorption near the edge was often only half the measured."}, "notes": ["The onsets rest on HSE06's gap, which is too narrow in such halides, and leave out excitons, which lower a real edge and so take back part of that error. In our tests on five, that gap lay from 1.5 eV under the measured edge of absorption to 0.3 above it.", "The remaining notes are on the crystal's structure and ground state.", "The gap of a halide in r²SCAN+rVV10 is typically 25 to 35% too narrow, by our tests."], "values": {"refractive_index_at_long_wavelengths": 1.62, "electronic_permittivity": 2.64, "refractive_index_at_589_nm": 1.64, "refractive_index_at_589_nm_by_polarisation": {"along a": 1.61, "along b": 1.65, "along c": 1.67}, "birefringence_at_long_wavelengths": 0.058, "birefringence_at_589_nm": 0.063, "abbe_number": 47, "onset_of_direct_absorption_at_1_per_μm_eV": 5.45, "onset_above_band_gap_eV": 0.65, "onset_of_direct_absorption_at_10_per_μm_eV": 6.43, "direct_absorption_at_589_nm_per_μm": 0, "efficiency_of_an_ideal_solar_cell_0.5_μm_thick_by_direct_absorption_percent": 0.0}, "structure": {"cell": {"a": 4.432, "b": 25.374, "c": 5.209}, "sites": [["Rb", "2a", 0, 0, 0], ["Rb", "4d", 0, 0.1807, 0.1089], ["Cd", "4d", 0, 0.4119, 0.1201], ["Cl", "4d", 0, 0.3085, 0.117], ["Cl", "4d", 0, 0.4123, 0.6289], ["F", "2b", 0, 0.5, 0.1503], ["F", "4d", 0, 0.0874, 0.6518]], "relaxed_in": "r²SCAN+rVV10", "starting_structure": "a calculated one from the Alexandria database"}, "ground_state": {"method": "r²SCAN+rVV10", "program": "dft", "energy_above_hull_meV_per_atom": 40, "magnetic_order": "none"}, "notes_on_the_results": {"notes": ["Every transition is moved up by 0.90 eV, which makes the least direct gap 5.12 eV, as in HSE06. The band gap in HSE06 is 4.81 eV, and without phonons nothing is absorbed between the two.", "The transition across r²SCAN+rVV10's least direct gap, at Γ, is weak: its Kane energy 2|p|²/m is 0.22 eV, as a mean over polarisations (0.67 along a, 0.00 along b and 0.00 along c). The first transition at that point whose mean Kane energy is 1 eV or more lies 0.37 eV higher.", "Direct absorption that is under 1 per μm, but can still matter in a thick piece, begins at the least direct gap of 5.12 eV.", "Some polarisation reaches 1 per μm at 5.32 eV, and at 5.68 eV all of them do, a spread of 0.37 eV. By axis, it is first reached at 5.68 eV along a, 5.49 eV along b and 5.32 eV along c.", "Up to 12 eV, the mean ε₂, smoothed by 0.1 eV, has peaks of 2.3 at 8.9 eV and 3.1 at 11.3 eV."]}, "run_times": {"this_property": ["HSE06 single point with band energies (12 atoms, 25 k-points, bands at 5 k-points): 30 s on 16 vCPUs (Intel Xeon).", "r²SCAN+rVV10 single point with independent-particle optics (12 atoms, 64 k-points, 112 bands, k·p interpolation between the k-points): 62 s on 4 vCPUs (Intel Xeon).", "r²SCAN+rVV10 single point with independent-particle optics (12 atoms, 64 k-points, 1 k-point for the optics, 28 empty bands): 84 s on 4 vCPUs (Intel Xeon).", "Together these used 18 vCPU-minutes."]}}